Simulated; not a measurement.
{"step": "NH3* + Cl* → NH2* + HCl*", "face": "δ-Ni₂Si(100)", "about": "Part of a network of reactions for the thermal atomic layer deposition of Ni2Si on itself. The slab was cut from the crystal at rev-vdW-DF2's lattice (a = 5.016, b = 3.715, c = 7.040 Å), and is 6.9 Å thick, with its lowest 44% of atoms held and Ni outermost. In rev-vdW-DF2 it had the lowest surface energy, by only 1 to 3%, of 57 endings of 9 low-index faces that aren't polar, each in its smallest cell, at chemical potentials midway between those of the film's equilibria with its two neighbouring solids. In rev-vdW-DF2's tests of this slab with Cl, CO and an adatom, a finer k-mesh than the energies' moved an energy of adsorption by up to 0.007 eV (0.5%), a wider cell (where the site was the same) by 0.009 eV (0.7%), and more held layers by 0.07 eV (5.0%), where the percentages are of those energies' mean size. The film is taken to be this form of the crystal, though it may grow in another, or be amorphous.", "method": "Plane-wave PAW DFT in our DFT code. rev-vdW-DF2 made the structures and vibrations, from starts that learned potentials proposed, and r²SCAN+rVV10, optB88-vdW and RPBE are single points on those structures. optB88-vdW is close kin to rev-vdW-DF2, so their agreement shows little, and RPBE has no dispersion, so it binds large fragments too weakly. A star marks what is adsorbed. Each fragment is alone in its cell on a clean face, where a film that grows is crowded and rough. Energies are electronic, with no zero-point energy unless they say so. The slab is Ni48Si24, with its lowest 32 atoms held, in a cell of 1.05 nm² by 22.5 Å, with a dipole correction. Its k-mesh is 2×2 shifted for structures and 3×3 for energies, which are extrapolated from a Gaussian smearing of 0.2 eV. Each energy had a search for lower electronic states. rev-vdW-DF2's also tested for a magnet, and the other methods have spin only where it found one. Wavenumbers are with the slab held still, so by the reduced mass the stretch of a bond to one of its atoms is too low, by up to about half where that atom is much the lighter. Reactants and products are each at their lowest found, and apart, from runs that aren't among those timed here. Atoms count as bonded within 1.22 times the sum of their covalent radii plus 0.1 Å, and hollows of different stacking aren't told apart.", "search": "The learned potential PET-MAD began 18 scans and 40 guesses with the bonds half made, and refined the lowest, which it also tried at 24 other places. Another learned potential climbed from 32 copies of the lowest tops. DFT tried 2 of the lowest paths, and a lower one may exist. Moves between sites and conformers are taken to be faster than the step. One calculator jumped between all these structures, which is the likely cause of any warning on its trajectory's energy.", "known_errors": ["Against 15 barriers of small molecules on Ru, Rh, Ir and NiAl, derived from measurements (three are those of functionals that match molecular beams, one of them RPBE), the mean absolute error was 0.41 eV (46% of the mean size) in rev-vdW-DF2, 0.50 (55%) in r²SCAN+rVV10, 0.35 (39%) in optB88-vdW and 0.16 (18%) in RPBE. On average rev-vdW-DF2 put the 7 from the gas 0.56 eV (77%) too low, the 5 splittings on the surface 0.29 eV (31%) too low and the 3 recombinations 0.28 eV (22%) too high. In rev-vdW-DF2, 29 differences between them of over 0.2 eV (0.87 on average) were 58% off, and 86% had the right sign. So rev-vdW-DF2 missed our pass mark (0.2 eV and 25%, with differences under 50% off and 85% right in sign). RPBE met it. Trends between faces are barely tested. No measured case had a halogen, a precursor or a large ligand, or was on Mo or a silicide.", "A random 162 steps were searched again on PET-MAD alone, about three times as hard and from another seed. In rev-vdW-DF2 its top was over 0.1 eV lower (about 14% of a typical barrier) in 24, and that much higher in 11. Only 10 of the lower ones were converged saddles that lead to the products, and those were at most 0.5 eV lower.", "As a test of the program alone, VASP made r²SCAN+rVV10 single points on the same structures for 1099 steps of smaller fragments without spin. Its barriers differed from our DFT code's by a mean 0.004 eV (0.6% of their mean size), and by at most 0.03."], "outcome": "The top is a saddle that was converged on DFT's forces, with a negative curvature along its mode. DFT relaxations from its two sides gave the structures before and after it. Those could stop at 0.05 eV/Å, so either may be a shelf and no true minimum.", "top_above_the_reactants_eV": {"rev-vdW-DF2": 1.39, "r²SCAN+rVV10": 1.43, "optB88-vdW": 1.39, "RPBE": 1.5, "range": "0.11 eV, 8% of their mean size (0.04 eV without RPBE)"}, "reaction_energy_eV": {"rev-vdW-DF2": 1.23, "r²SCAN+rVV10": 1.26, "optB88-vdW": 1.24, "RPBE": 1.27, "range": "0.04 eV, 3% of their mean size (0.03 eV without RPBE)", "signs": "agree"}, "rates": {"about": "By transition-state theory, at kT/h over the highest in free energy of the top and the two sides, with no tunnelling, diffusion or count of equivalent paths. Where two fragments meet, a constant is per site, and is to be multiplied by both coverages. The adsorbate's atoms vibrate harmonically on a rigid slab, with imaginary modes and those under 50 cm⁻¹ raised to that, which understates the entropy of what is loosely bound.", "°C": [200, 300, 400], "forward": {"rev-vdW-DF2_zero_point_change_to_the_top_eV": -0.14, "rev-vdW-DF2_prefactor_over_the_top_at_300_°C_per_s": "9.6e+11", "log10_rate_constant_per_s": {"rev-vdW-DF2": [-1.3, 1.0, 2.6], "r²SCAN+rVV10": [-1.7, 0.7, 2.4], "optB88-vdW": [-1.3, 1.0, 2.7], "RPBE": [-2.5, 0.1, 1.9], "range": [1.2, 0.9, 0.8], "range_without_RPBE": [0.4, 0.3, 0.3]}}, "backward": {"rev-vdW-DF2_zero_point_change_to_the_top_eV": -0.03, "rev-vdW-DF2_prefactor_over_the_top_at_300_°C_per_s": "9.7e+11", "log10_rate_constant_per_s": {"rev-vdW-DF2": [10.6, 10.8, 11.0], "r²SCAN+rVV10": [10.4, 10.7, 10.9], "optB88-vdW": [10.7, 10.9, 11.0], "RPBE": [9.8, 10.2, 10.4], "range": [0.9, 0.7, 0.6], "range_without_RPBE": [0.3, 0.2, 0.1]}}}, "in_rev-vdW-DF2": {"apart": {"NH3*": "N to 1 Ni", "Cl*": "Cl to 2 Ni", "HCl*": "Cl to 1 Ni", "NH2*": "N to 1 Ni and 1 Si"}, "along_the_path": {"before": {"eV_against_the_top_on_the_structures_mesh": -0.77, "parting_N1–H2_Å": 1.05, "forming_H2–Cl5_Å": 2.08, "bonded": "N to 1 Si; Cl to 1 Ni"}, "top": {"eV_against_the_top_on_the_structures_mesh": 0.0, "parting_N1–H2_Å": 1.84, "forming_H2–Cl5_Å": 1.35, "bonded": "N to 1 Ni and 1 Si; Cl to 1 Ni"}, "after": {"eV_against_the_top_on_the_structures_mesh": -0.02, "parting_N1–H2_Å": 2.53, "forming_H2–Cl5_Å": 1.3, "bonded": "N to 1 Ni and 1 Si; Cl to 1 Ni"}}, "at_the_top": {"bonds_to_the_slab_Å": {"N1–Si(s)": [1.85], "N1–Ni(s)": [2.15], "Cl5–Ni(s)": [2.32]}, "own_bonds_Å": {"N1–H3": 1.02, "N1–H4": 1.02, "H2–Cl5": 1.35}, "bader_charge_e": -0.61, "bader_charges_e": {"N1": -1.4, "H2": 0.34, "H3": 0.4, "H4": 0.4, "Cl5": -0.34}, "work_function_eV": {"clean": 4.95, "with_it": 4.43}, "d_band_centre_of_the_bonded_atoms_when_clean_eV": -1.48, "largest_move_of_a_slab_atom_Å": 0.13, "wavenumbers_cm-1": "117i 51 126 137 169 453 455 581 632 689 782 1476 2142 3360 3472", "structure_Å": "N1 0.00 0.00 0.97; H2 1.06 1.11 1.99; H3 0.41 -0.80 1.45; H4 -0.83 0.37 1.45; Cl5 1.95 2.06 2.33; Si(s) 0.68 0.72 -0.59; Ni(s) -0.96 -1.01 -0.66; Ni(s) 2.25 2.37 0.04"}}, "run_times": ["a search for a fragment's poses with the learned potential PET-MAD (76 atoms): 81 s on 16 vCPUs (AMD EPYC).", "a search for a step's saddles with the learned potential PET-MAD (77 atoms): 1,358 s on 16 vCPUs (Intel Xeon).", "rev-vdW-DF2 search for a saddle and its ends in our DFT code, with the learned potential PET-MAD choosing the steps (77 atoms): 483 s on 16 vCPUs (Intel Xeon).", "rev-vdW-DF2 relaxation of a slab in our DFT code (72 atoms): 23 s on 16 vCPUs (AMD EPYC).", "rev-vdW-DF2 single point on a slab in our DFT code, with a search for lower electronic states, 3 runs (72 to 77 atoms): 21 to 322 s each on 16 vCPUs (AMD EPYC, Intel Xeon).", "r²SCAN+rVV10 single point on a slab in our DFT code, with a search for lower electronic states, 2 runs (72 to 77 atoms): 89 to 122 s each on 16 vCPUs (AMD EPYC).", "optB88-vdW single point on a slab in our DFT code, with a search for lower electronic states, 2 runs (72 to 77 atoms): 32 to 37 s each on 16 vCPUs (AMD EPYC).", "RPBE single point on a slab in our DFT code, with a search for lower electronic states, 2 runs (72 to 77 atoms): 26 to 41 s each on 16 vCPUs (AMD EPYC, Intel Xeon).", "searches for saddles and their ends with a learned potential, and not DFT (77 atoms): 18 s on one shared H100.", "rev-vdW-DF2 force constants of an adsorbate by finite differences in our DFT code (77 atoms): 513 s on 16 vCPUs (Intel Xeon)."]}